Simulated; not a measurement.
{"formula": "V3W6Mo", "space_group": "P-1", "property": "electric field gradients and quadrupole couplings", "method": {"name": "r²SCAN", "program": "dft", "known_error": "In our tests on 74 crystals, 83 quadrupole couplings of various elements lay typically 10% from the measured ones, and within 25% four times in five, though small ones can be far off."}, "notes": ["The gradients are for atoms at rest. Vzz is the tensor's principal value of largest size. A coupling is the size of eQVzz/h, for the isotope's tabulated quadrupole moment Q (Stone, IAEA, INDC(NDS)-0833, 2021). A site's number counts its element's sites in the structure's order.", "Spin–orbit coupling is left out, which can move the gradients at and beside W. In our tests it moved some heavy elements' by next to nothing, and Bi's in Bi₂Se₃ by over half.", "We haven't compared a gradient at W1, W2, W3, W4, W5 and W6 with measurement, so the known error doesn't cover it."], "caution": "Some of these results are doubtful; see the notes after them.", "structure": {"cell": {"a": 2.716, "b": 9.191, "c": 12.685, "alpha": 105.62, "beta": 94.16, "gamma": 95.55}, "sites": [["V", "2i", 0.1028, 0.1234, 0.1756], ["V", "2i", 0.2996, 0.1228, 0.7751], ["V", "2i", 0.2999, 0.3768, 0.5241], ["W", "2i", 0.0978, 0.6251, 0.6727], ["W", "2i", 0.0992, 0.8729, 0.4245], ["W", "2i", 0.1008, 0.3736, 0.9232], ["W", "2i", 0.3025, 0.8777, 0.0268], ["W", "2i", 0.3053, 0.6266, 0.277], ["W", "2i", 0.4995, 0.1242, 0.3732], ["Mo", "2i", 0.4984, 0.6291, 0.8741]], "relaxed_in": "r²SCAN", "starting_structure": "a calculated one from the Alexandria database"}, "values": {"sites": {"V1": {"Vzz_1e21_V_per_m2": 1.04, "asymmetry": 0.77, "Vzz_axis": "at 90° to its shortest bond (to W)", "isotope": "51V", "quadrupole_coupling_size_MHz": 1.31, "highest_NQR_line_MHz": 0.263}, "V2": {"Vzz_1e21_V_per_m2": -0.93, "asymmetry": 0.97, "isotope": "51V", "quadrupole_coupling_size_MHz": 1.17, "highest_NQR_line_MHz": 0.226}, "V3": {"Vzz_1e21_V_per_m2": 0.9, "asymmetry": 0.85, "Vzz_axis": "at 76° to its shortest bond (to W)", "isotope": "51V", "quadrupole_coupling_size_MHz": 1.13, "highest_NQR_line_MHz": 0.224}, "W1": {"Vzz_1e21_V_per_m2": 6.2, "asymmetry": 0.98}, "W2": {"Vzz_1e21_V_per_m2": -3.27, "asymmetry": 0.82}, "W3": {"Vzz_1e21_V_per_m2": -2.58, "asymmetry": 0.26}, "W4": {"Vzz_1e21_V_per_m2": -5.46, "asymmetry": 0.99}, "W5": {"Vzz_1e21_V_per_m2": -2.9, "asymmetry": 0.17}, "W6": {"Vzz_1e21_V_per_m2": 5.29, "asymmetry": 0.97}, "Mo": {"Vzz_1e21_V_per_m2": 1.24, "asymmetry": 0.42, "isotope": "95Mo", "quadrupole_coupling_size_MHz": 0.661, "highest_NQR_line_MHz": 0.192}}}, "ground_state": {"method": "r²SCAN", "program": "dft", "energy_above_hull_meV_per_atom": 23, "magnetic_order": "none"}, "notes_on_the_results": {"notes": ["At V1, a coarser mesh of k-points changes the gradient by 7%.", "At V2, a coarser mesh of k-points changes the gradient by 7%.", "At V3, a coarser mesh of k-points changes the gradient by 8%.", "By Löwdin's projections, V1's d orbitals hold 3.92 electrons, and dxy + dx²−y² − (dxz + dyz)/2 − dz² is +0.02, with z along the axis of Vzz; V2's d orbitals hold 3.93 electrons, and dxy + dx²−y² − (dxz + dyz)/2 − dz² is −0.03, with z along the axis of Vzz; V3's d orbitals hold 3.93 electrons, and dxy + dx²−y² − (dxz + dyz)/2 − dz² is +0.01, with z along the axis of Vzz. These counts move charge from anions to cations, so they compare only between sites with like neighbours, and to about 0.03 electron. A positive imbalance makes Vzz more positive, but uneven p orbitals, which aren't counted, often outweigh it.", "At W1, W2, W3, W4, W5, W6 and Mo, a coarser mesh of k-points may change the gradient by up to a quarter, or by 0.04 × 10²¹ V/m² where it is small.", "Where the asymmetry is near 1, Vzz's sign and axis say little."]}, "run_times": {"this_property": ["r²SCAN single point with electric field gradients, 2 runs (20 atoms): 40 s (336 k-points) and 1.7 min (720 k-points) on 16 vCPUs (AMD EPYC).", "r²SCAN single point (20 atoms, 336 k-points): 70 s on 16 vCPUs (AMD EPYC).", "Together these used 57 vCPU-minutes."]}}